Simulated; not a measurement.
{"material": "amorphous Ge₆Sb₆Te₇₁Se₁₇", "family": "selector and phase-change alloys", "design": {"base": "Te", "second": "Sb", "second_percent": 6, "third": "Se", "third_percent": 17, "fourth": "Ge", "fourth_percent": 6}, "nominal_atomic_percent": {"Ge": 6.0, "Sb": 6.0, "Se": 17.0, "Te": 71.0}, "method": "One cell of this glass, which learned potentials quenched from the melt and DFT then relaxed. One cell's values scatter about the glass's. The melts were cooled under a load, which was chosen to bring six trial glasses near their measured densities. So fast a quench leaves more disorder than a real glass has, and the composition may really crystallise or unmix. VASP then calculated the cells in r²SCAN+rVV10 at one k-point, without spin. A cell counts as relaxed if no force is over 0.15 eV/Å. A learned potential proposes how the ions follow a strain or a field, and directions in which it slides are pinned. That can leave one cell's modulus a fifth too high. The moduli are Voigt's averages, an upper bound. Neighbours are counted within 0.4 Å of the sum of their covalent radii but not across four-membered rings, and their means are over the atoms. The mean bond length averages each kind of bond's median. The formation energy is from the elements' crystals and molecules, whose runs had their own cutoff and k-meshes, with no correction. The electrons' responses are plain r²SCAN's. The spectrum is of independent electrons on a finer mesh, with the empty bands raised by HSE06's shift. Tauc's line is fitted where α is 100,000 to 400,000 per cm. The index is at 1550 nm, from that spectrum alone. The index leaves out the defects' absorption, below the Tauc gap or under 0.25 eV in r²SCAN. A nearly gapless cell's index can be a fifth from the others'.", "check_against_measurements": {"summary": "Against measurements on chalcogenide films and glasses, this method's mean error, and its root-mean-square error in a change, were: density 3% low and 4% (32 cases, and 1 with no value); Young's modulus 14% low and 20% (32 cases); index 7% high and 11% (18 cases); dielectric constant κ 4% high and 24% (8 cases, and 2 with no value); Tauc gap 22% low and 29% (27 cases). Over amorphous materials of all sorts, they were 1% high and 2% for 50 bond lengths, and 1% high and 13% for 53 coordination numbers. Between like materials the Tauc gap did no better than predicting no change. There were too few cases to judge dielectric constant κ. No formation energy or thermal conductivity was compared.", "properties": {"density": {"bar": "met", "least_change_taken_as_resolved": "10%"}, "Young's modulus": {"bar": "missed, with an error in a change of 20%, against a bar of 13% and 44% for predicting no change", "least_change_taken_as_resolved": "22%"}, "refractive index": {"bar": "missed, with an error in a change of 11%, against a bar of 3.5% and 22% for predicting no change", "least_change_taken_as_resolved": "13%"}, "mean bond length": {"bar": "missed, with an error in a change of 2.7% among films, against a bar of 2% and 22% for predicting no change", "least_change_taken_as_resolved": "4%"}, "mean coordination number": {"bar": "missed, with an error in a change of 13% (15% among films), against a bar of 10% and 69% for predicting no change", "least_change_taken_as_resolved": "17%"}}, "failed": {"Tauc gap, between like materials": "an error in a change of 29%, against a bar of 9% and 24% for predicting no change"}}, "atoms_in_the_cell": {"Ge": 6, "Sb": 6, "Se": 17, "Te": 71}, "density_g_per_cm3": 5.507, "youngs_modulus_gpa": 19.32, "mean_coordination": 2.38, "mean_bond_length_angstrom": 2.734, "formation_energy_ev_per_atom": 0.045, "bulk_modulus_gpa": 15.583, "shear_modulus_gpa": 7.469, "failures": [], "structure_from_the_learned_potential": {"cubic_cell_side_angstrom": 15.038, "positions_angstrom": {"Ge": [[2.717, 1.701, 9.835], [4.075, 7.317, 10.197], [9.58, 1.146, 12.573], [7.942, 0.61, 0.835], [7.543, 6.698, 11.14], [4.96, 1.003, 1.715]], "Sb": [[5.536, 6.034, 7.387], [2.915, 8.08, 0.599], [13.71, 6.713, 1.924], [2.89, 0.828, 13.482], [7.13, 3.166, 10.307], [13.807, 10.742, 2.144]], "Se": [[7.882, 6.216, 8.821], [8.624, 2.355, 14.383], [4.675, 8.356, 8.145], [14.912, 8.8, 0.744], [11.848, 0.435, 12.795], [9.463, 7.877, 11.882], [5.947, 14.497, 0.196], [0.476, 10.064, 4.013], [3.279, 2.861, 11.867], [6.97, 1.965, 2.568], [0.801, 2.785, 8.912], [0.328, 0.938, 13.972], [4.184, 5.055, 9.534], [7.149, 4.715, 12.38], [2.86, 9.798, 13.663], [5.741, 8.135, 11.743], [9.644, 2.456, 10.607]], "Te": [[3.437, 6.241, 4.865], [0.107, 6.101, 9.707], [11.617, 10.041, 6.062], [11.104, 6.349, 10.404], [11.74, 1.777, 2.28], [3.537, 2.736, 0.452], [11.959, 11.792, 14.449], [0.424, 9.611, 7.787], [12.769, 2.955, 14.374], [3.602, 10.79, 2.879], [6.404, 10.986, 2.584], [11.592, 1.988, 6.333], [9.954, 11.372, 2.515], [7.828, 3.869, 5.44], [10.709, 12.8, 5.295], [7.368, 10.713, 10.147], [2.574, 10.777, 9.169], [12.889, 4.532, 8.406], [9.066, 6.337, 4.726], [13.787, 10.421, 12.928], [5.571, 6.836, 2.917], [3.885, 9.558, 5.352], [5.047, 6.27, 14.873], [9.856, 10.009, 15.016], [7.602, 0.661, 6.507], [12.448, 6.503, 6.428], [15.02, 6.523, 5.429], [3.974, 12.059, 7.104], [4.033, 3.55, 4.321], [13.105, 8.225, 9.856], [13.933, 14.166, 8.085], [14.212, 4.364, 12.266], [6.517, 10.985, 14.819], [7.523, 7.365, 0.632], [1.784, 8.03, 11.188], [11.16, 8.858, 3.522], [14.688, 11.631, 5.972], [14.975, 13.394, 13.789], [2.145, 2.819, 6.175], [8.046, 14.138, 12.051], [9.957, 14.114, 1.244], [6.89, 8.107, 5.131], [13.77, 12.164, 10.544], [4.83, 13.918, 9.33], [1.22, 1.13, 2.595], [1.696, 6.017, 14.096], [10.775, 4.939, 14.2], [11.382, 15.019, 8.659], [0.784, 12.581, 1.273], [5.973, 1.02, 11.878], [11.253, 13.343, 11.196], [11.239, 10.59, 9.216], [9.415, 9.062, 7.612], [0.843, 4.929, 1.515], [12.654, 6.974, 14.349], [9.929, 0.793, 4.403], [4.536, 1.668, 7.967], [6.701, 13.808, 4.668], [9.584, 5.511, 1.874], [7.798, 11.622, 6.214], [9.674, 3.739, 7.456], [3.542, 14.93, 3.594], [14.994, 0.272, 4.933], [13.13, 13.483, 3.762], [13.934, 2.18, 10.52], [11.875, 4.313, 3.313], [3.842, 11.876, 14.794], [7.947, 13.041, 8.683], [2.195, 14.265, 10.423], [14.955, 3.86, 4.698], [5.066, 11.75, 11.266]]}}, "structure_relaxed_by_dft": {"cubic_cell_side_angstrom": 15.166, "positions_angstrom": {"Ge": [[2.626, 1.814, 9.944], [4.076, 7.393, 10.241], [9.64, 1.129, 12.745], [7.914, 0.677, 0.886], [7.523, 6.723, 11.162], [4.9, 1.081, 1.773]], "Sb": [[5.594, 6.037, 7.486], [2.984, 8.072, 0.507], [13.795, 6.795, 1.809], [2.897, 0.81, 13.611], [7.239, 3.144, 10.365], [14.165, 10.781, 2.135]], "Se": [[7.927, 6.185, 8.875], [8.615, 2.373, 14.5], [4.778, 8.418, 8.207], [15.109, 8.82, 0.639], [11.904, 0.364, 12.893], [9.437, 7.881, 11.96], [5.913, 14.635, 0.33], [0.698, 10.074, 4.033], [3.235, 2.862, 12.012], [6.925, 2.109, 2.549], [0.674, 2.855, 9.05], [0.316, 0.806, 14.026], [4.178, 5.125, 9.626], [7.104, 4.741, 12.407], [3.036, 9.807, 13.704], [5.751, 8.2, 11.805], [9.729, 2.421, 10.759]], "Te": [[3.458, 6.372, 4.784], [0.04, 6.131, 10.021], [11.914, 10.159, 6.099], [11.14, 6.394, 10.511], [11.723, 1.818, 2.255], [3.488, 2.773, 0.425], [12.298, 11.764, 14.658], [0.443, 9.584, 7.932], [12.649, 2.91, 14.49], [3.821, 11.06, 2.992], [6.608, 11.1, 2.678], [11.735, 1.949, 6.355], [10.211, 11.427, 2.478], [8.001, 3.635, 5.453], [11.081, 13.071, 5.215], [7.313, 10.831, 10.252], [2.684, 10.852, 9.299], [12.998, 4.606, 8.552], [9.295, 6.23, 4.81], [13.623, 10.28, 12.753], [5.66, 6.899, 2.984], [4.173, 9.831, 5.44], [5.238, 6.262, 15.122], [10.105, 10.047, 0.007], [7.516, 0.864, 6.753], [12.64, 6.821, 6.836], [15.037, 6.653, 5.41], [3.747, 12.254, 7.082], [3.946, 3.648, 4.394], [13.149, 8.304, 9.92], [14.002, 14.181, 8.045], [14.2, 4.322, 12.437], [6.684, 10.905, 15.082], [7.699, 7.431, 0.587], [1.813, 8.173, 11.28], [11.698, 9.114, 3.419], [14.844, 11.45, 6.021], [0.068, 13.412, 13.878], [2.039, 2.896, 6.23], [8.087, 14.264, 12.263], [9.897, 14.296, 1.366], [7.169, 7.995, 5.255], [13.793, 12.341, 10.71], [4.801, 14.191, 9.267], [1.014, 1.103, 2.737], [1.681, 6.042, 14.196], [10.765, 4.984, 14.252], [11.496, 0.062, 8.576], [1.073, 12.64, 1.184], [6.044, 0.97, 11.923], [11.274, 13.431, 11.203], [11.307, 10.641, 9.113], [9.387, 9.389, 7.46], [0.799, 4.983, 1.446], [12.743, 6.928, 14.323], [10.094, 0.639, 4.335], [4.47, 1.817, 8.097], [6.429, 14.159, 5.054], [9.64, 5.63, 1.918], [7.968, 11.924, 6.257], [9.801, 3.654, 7.517], [3.462, 0.067, 3.716], [15.037, 0.248, 5.183], [13.428, 13.562, 3.691], [13.962, 2.133, 10.635], [12.043, 4.372, 3.264], [4.007, 11.826, 14.993], [8.064, 13.089, 8.805], [2.228, 14.456, 10.464], [14.931, 3.969, 4.836], [4.957, 11.945, 11.226]]}}, "run_times": ["melt and quench on a learned NEP in LAMMPS, and an anneal on PET-MAD-S 1.6, 6 runs (100 atoms): 680 to 1,240 s each on 4 vCPUs (AMD EPYC, Intel Xeon).", "r²SCAN+rVV10 relaxation in VASP, 6 runs (100 atoms): 990 to 3,007 s each on 16 vCPUs (AMD EPYC, Intel Xeon).", "r²SCAN response to a field in VASP, 2 runs (100 atoms): 2,650 to 3,826 s each on 16 vCPUs (Intel Xeon).", "r²SCAN+rVV10 force constants in VASP, 2 runs (100 atoms): 867 to 903 s each on 16 vCPUs (AMD EPYC).", "r²SCAN+rVV10 elastic constants in VASP, 5 runs (100 atoms): 1,248 to 1,781 s each on 16 vCPUs (AMD EPYC, Intel Xeon).", "HSE06 levels in VASP, 4 runs (100 atoms): 188 to 515 s each on 16 vCPUs (AMD EPYC, Intel Xeon).", "r²SCAN optical spectrum in VASP, 4 runs (100 atoms): 382 to 958 s each on 16 vCPUs (AMD EPYC, Intel Xeon).", "r²SCAN response to a field in VASP, with no result, 2 runs: 142 to 153 s each on 16 vCPUs (AMD EPYC).", "r²SCAN+rVV10 elastic constants in VASP, with no result: 371 s on 16 vCPUs (AMD EPYC)."]}